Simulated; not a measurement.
{"formula": "CuAsF6", "space_group": "C2/m", "property": "electric field gradients and quadrupole couplings", "method": {"name": "r²SCAN", "program": "dft", "known_error": "In our tests on 74 crystals, 83 quadrupole couplings of various elements lay typically 10% from the measured ones, and within 25% four times in five, though small ones can be far off."}, "notes": ["The gradients are for atoms at rest. Vzz is the tensor's principal value of largest size. A coupling is the size of eQVzz/h, for the isotope's tabulated quadrupole moment Q (Stone, IAEA, INDC(NDS)-0833, 2021). A site's number counts its element's sites in the structure's order.", "The remaining notes are on the crystal's structure and ground state.", "r²SCAN puts Cu's and Ag's filled d levels too high, so such a compound's gap is typically 1 to 2 eV too narrow, and can close."], "structure": {"cell": {"a": 9.121, "b": 5.528, "c": 5.29, "beta": 124.75}, "sites": [["Cu", "2a", 0, 0, 0], ["As", "2d", 0, 0.5, 0.5], ["F", "4i", 0.2744, 0, 0.3806], ["F", "8j", 0.051, 0.2734, 0.7756]], "relaxed_in": "r²SCAN", "starting_structure": "a calculated one, made by putting other elements into a structure from the Materials Project or the Crystallography Open Database and relaxing it with the learned potential PET-OMat"}, "values": {"sites": {"Cu": {"Vzz_1e21_V_per_m2": 0.8, "asymmetry": 0.14, "Vzz_axis": "at 46° to its shortest bond (to F)", "isotope": "63Cu", "quadrupole_coupling_size_MHz": 4.25, "highest_NQR_line_MHz": 2.13}, "As": {"Vzz_1e21_V_per_m2": 0.088, "asymmetry": 0.75, "isotope": "75As", "quadrupole_coupling_size_MHz": 0.665, "highest_NQR_line_MHz": 0.362}, "F1": {"Vzz_1e21_V_per_m2": 20.5, "asymmetry": 0.09}, "F2": {"Vzz_1e21_V_per_m2": 21.4, "asymmetry": 0.03}}}, "ground_state": {"method": "r²SCAN", "program": "dft", "energy_above_hull_meV_per_atom": 98, "magnetic_order": "none"}, "notes_on_the_results": {"notes": ["By Löwdin's projections, Cu's d orbitals hold 9.77 electrons, and dxy + dx²−y² − (dxz + dyz)/2 − dz² is +0.01, with z along the axis of Vzz. These counts move charge from anions to cations, so they compare only between sites with like neighbours, and to about 0.03 electron. A positive imbalance makes Vzz more positive, but uneven p orbitals, which aren't counted, often outweigh it."]}, "run_times": {"this_property": ["r²SCAN single point with electric field gradients, 2 runs (8 atoms): 11 s (12×12×12 k-mesh) and 28 s (3,600 k-points) on 16 vCPUs (AMD EPYC).", "r²SCAN single point (8 atoms, 810 k-points): 10 s on 16 vCPUs (AMD EPYC).", "Together these used 13 vCPU-minutes."]}}